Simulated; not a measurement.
{"formula": "Sc6Ge2Te3Se", "space_group": "C2/m", "property": "electric field gradients and quadrupole couplings", "method": {"name": "r²SCAN", "program": "dft", "known_error": "In our tests on 74 crystals, 83 quadrupole couplings of various elements lay typically 10% from the measured ones, and within 25% four times in five, though small ones can be far off."}, "notes": ["The gradients are for atoms at rest. Vzz is the tensor's principal value of largest size. A coupling is the size of eQVzz/h, for the isotope's tabulated quadrupole moment Q (Stone, IAEA, INDC(NDS)-0833, 2021). A site's number counts its element's sites in the structure's order.", "Spin–orbit coupling is left out, which can move the gradients at and beside Te. In our tests it moved some heavy elements' by next to nothing, and Bi's in Bi₂Se₃ by over half."], "caution": "Some of these results are doubtful; see the notes after them.", "structure": {"cell": {"a": 17.662, "b": 4.001, "c": 8.126, "beta": 104.37}, "sites": [["Sc", "4i", 0.164, 0, 0.6085], ["Sc", "4i", 0.1742, 0, 0.0645], ["Sc", "4i", 0.4883, 0, 0.2594], ["Ge", "4i", 0.333, 0, 0.1672], ["Te", "2a", 0, 0, 0], ["Te", "4i", 0.3363, 0, 0.6654], ["Se", "2c", 0, 0, 0.5]], "relaxed_in": "r²SCAN", "starting_structure": "a calculated one from the Alexandria database"}, "values": {"sites": {"Sc1": {"Vzz_1e21_V_per_m2": 2.32, "asymmetry": 0.11, "Vzz_axis": "along its bonds to Se and Te", "isotope": "45Sc", "quadrupole_coupling_size_MHz": 12.3, "highest_NQR_line_MHz": 2.64}, "Sc2": {"Vzz_1e21_V_per_m2": 0.37, "asymmetry": 0.59, "Vzz_axis": "at 66° to its shortest bond (to Ge)", "isotope": "45Sc", "quadrupole_coupling_size_MHz": 1.96, "highest_NQR_line_MHz": 0.405}, "Sc3": {"Vzz_1e21_V_per_m2": -2.11, "asymmetry": 0.01, "Vzz_axis": "towards a neighbouring Ge", "isotope": "45Sc", "quadrupole_coupling_size_MHz": 11.2, "highest_NQR_line_MHz": 2.4}, "Ge": {"Vzz_1e21_V_per_m2": 0.63, "asymmetry": 0.46, "isotope": "73Ge", "quadrupole_coupling_size_MHz": 2.97, "highest_NQR_line_MHz": 0.486}, "Te1": {"Vzz_1e21_V_per_m2": 3.66, "asymmetry": 0.34}, "Te2": {"Vzz_1e21_V_per_m2": 3.23, "asymmetry": 0.2}, "Se": {"Vzz_1e21_V_per_m2": -1.49, "asymmetry": 0.4}}}, "ground_state": {"method": "r²SCAN", "program": "dft", "energy_above_hull_meV_per_atom": 8, "magnetic_order": "none"}, "notes_on_the_results": {"notes": ["At Ge, Te1, Te2 and Se, a coarser mesh of k-points may change the gradient by up to a quarter, or by 0.04 × 10²¹ V/m² where it is small."]}, "run_times": {"this_property": ["r²SCAN single point with electric field gradients, 2 runs (12 atoms): 15 s (288 k-points) and 28 s (756 k-points) on 16 vCPUs (AMD EPYC)."]}}